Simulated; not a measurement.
{"formula": "AgI3O8", "space_group": "I-4", "property": "electric field gradients and quadrupole couplings", "method": {"name": "r²SCAN", "program": "dft", "known_error": "In our tests on 74 crystals, 83 quadrupole couplings of various elements lay typically 10% from the measured ones, and within 25% four times in five, though small ones can be far off."}, "notes": ["The gradients are for atoms at rest. Vzz is the tensor's principal value of largest size. A coupling is the size of eQVzz/h, for the isotope's tabulated quadrupole moment Q (Stone, IAEA, INDC(NDS)-0833, 2021). A site's number counts its element's sites in the structure's order.", "Spin–orbit coupling is left out, which can move the gradients at and beside I. In our tests it moved some heavy elements' by next to nothing, and Bi's in Bi₂Se₃ by over half.", "The remaining notes are on the crystal's structure and ground state.", "r²SCAN puts Cu's and Ag's filled d levels too high, so such a compound's gap is typically 0.8 to 1.5 eV too narrow, and can close.", "With spin–orbit coupling a gap in r²SCAN is usually too narrow, so it needn't be nearer the real one than the gap without."], "caution": "Some of these results are doubtful; see the notes after them.", "structure": {"cell": {"a": 8.178, "c": 23.468}, "sites": [["Ag", "4e", 0, 0, 0.1295], ["Ag", "4f", 0, 0.5, 0.1166], ["I", "4e", 0, 0, 0.3432], ["I", "4f", 0, 0.5, 0.5953], ["I", "8g", 0.2187, 0.2517, 0.2196], ["I", "8g", 0.2272, 0.2526, 0.4718], ["O", "8g", 0.0028, 0.2734, 0.2076], ["O", "8g", 0.0112, 0.2356, 0.46], ["O", "8g", 0.0441, 0.8343, 0.706], ["O", "8g", 0.052, 0.6665, 0.953], ["O", "8g", 0.0696, 0.7643, 0.0721], ["O", "8g", 0.0788, 0.7457, 0.8268], ["O", "8g", 0.0802, 0.7606, 0.3371], ["O", "8g", 0.0904, 0.7336, 0.588]], "relaxed_in": "r²SCAN", "starting_structure": "a measured one from the Crystallography Open Database"}, "values": {"sites": {"Ag1": {"Vzz_1e21_V_per_m2": -1.7, "asymmetry": 0.84}, "Ag2": {"Vzz_1e21_V_per_m2": -1.83, "asymmetry": 0.82}, "I1": {"Vzz_1e21_V_per_m2": -62.0, "asymmetry": 0.51, "Vzz_axis": "along c", "isotope": "127I", "quadrupole_coupling_size_MHz": 1032, "highest_NQR_line_MHz": 296}, "I2": {"Vzz_1e21_V_per_m2": -61.2, "asymmetry": 0.52, "Vzz_axis": "along c", "isotope": "127I", "quadrupole_coupling_size_MHz": 1019, "highest_NQR_line_MHz": 292}, "I3": {"Vzz_1e21_V_per_m2": -55.9, "asymmetry": 0.52, "Vzz_axis": "at 48° to its shortest bond (to O)", "isotope": "127I", "quadrupole_coupling_size_MHz": 930, "highest_NQR_line_MHz": 266}, "I4": {"Vzz_1e21_V_per_m2": -58.1, "asymmetry": 0.62, "Vzz_axis": "at 48° to its shortest bond (to O)", "isotope": "127I", "quadrupole_coupling_size_MHz": 967, "highest_NQR_line_MHz": 272}, "O1": {"Vzz_1e21_V_per_m2": 15.1, "asymmetry": 0.06, "isotope": "17O", "quadrupole_coupling_size_MHz": 9.34, "highest_NQR_line_MHz": 2.8}, "O2": {"Vzz_1e21_V_per_m2": 15.4, "asymmetry": 0.08, "isotope": "17O", "quadrupole_coupling_size_MHz": 9.55, "highest_NQR_line_MHz": 2.86}, "O3": {"Vzz_1e21_V_per_m2": 15.8, "asymmetry": 0.18, "isotope": "17O", "quadrupole_coupling_size_MHz": 9.77, "highest_NQR_line_MHz": 2.91}, "O4": {"Vzz_1e21_V_per_m2": 15.9, "asymmetry": 0.1, "isotope": "17O", "quadrupole_coupling_size_MHz": 9.82, "highest_NQR_line_MHz": 2.94}, "O5": {"Vzz_1e21_V_per_m2": 14.0, "asymmetry": 0.23, "isotope": "17O", "quadrupole_coupling_size_MHz": 8.68, "highest_NQR_line_MHz": 2.58}, "O6": {"Vzz_1e21_V_per_m2": 13.9, "asymmetry": 0.22, "isotope": "17O", "quadrupole_coupling_size_MHz": 8.62, "highest_NQR_line_MHz": 2.56}, "O7": {"Vzz_1e21_V_per_m2": 12.1, "asymmetry": 0.97, "isotope": "17O", "quadrupole_coupling_size_MHz": 7.52, "highest_NQR_line_MHz": 2.0}, "O8": {"Vzz_1e21_V_per_m2": 12.5, "asymmetry": 0.86, "isotope": "17O", "quadrupole_coupling_size_MHz": 7.72, "highest_NQR_line_MHz": 2.09}}}, "ground_state": {"method": "r²SCAN", "program": "dft", "energy_above_hull_meV_per_atom": 0, "magnetic_order": "none"}, "notes_on_the_results": {"notes": ["By Löwdin's projections, I1's p orbital along the axis of Vzz holds 1.14 electrons, and the two across it 0.83 each on average; I2's p orbital along the axis of Vzz holds 1.14 electrons, and the two across it 0.82 each on average; I4's p orbital along the axis of Vzz holds 1.12 electrons, and the two across it 0.85 each on average. These counts move charge from anions to cations, so they compare only between sites with like neighbours, and to about 0.03 electron. In our tests such counts followed large changes of a gradient, but not always those of about 10%.", "Where the asymmetry is near 1, Vzz's sign and axis say little.", "The remaining notes are on the crystal's structure and ground state.", "The ground state's band edges weren't searched for again with spin–orbit coupling, so its gap with that may be too wide."]}, "run_times": {"this_property": ["r²SCAN single point with electric field gradients (48 atoms, 75 k-points): 22 s on 16 vCPUs (AMD EPYC).", "r²SCAN single point (48 atoms, 75 k-points): 72 s on 16 vCPUs (Intel Xeon).", "Together these used 25 vCPU-minutes."]}}